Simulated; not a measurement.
{"formula": "Na3Cr3VO8", "space_group": "C2", "property": "a calculation that gave no result", "of": {"calculation": "magnetocrystalline anisotropy", "settings": {"functional": "r2SCAN", "self-consistent": false}}, "method": {"name": "magnetocrystalline anisotropy, for the crystal as relaxed in r²SCAN+U (U = 1 eV on Cr and 1 eV on V)", "program": "dft"}, "notes": ["The remaining notes are on the crystal's structure and ground state.", "In our tests on oxides, the gap in r²SCAN with a U missed measured ones by 0.5 eV on average, and was about as often too wide as too narrow.", "r²SCAN+U can choose the wrong magnetic order, or give one to a crystal that really has none.", "With a U, an order of the d orbitals can distort a crystal far more than it really does."], "caution": "The crystal's structure or ground state is in some doubt; see the notes after the results.", "structure": {"cell": {"a": 10.238, "b": 5.882, "c": 6.38, "beta": 122.26}, "sites": [["Na", "2a", 0, 0, 0], ["Na", "4c", 0.2498, 0.2476, 0.9997], ["Cr", "2b", 0, 0.5004, 0.5], ["Cr", "4c", 0.249, 0.746, 0.4988], ["V", "2b", 0, 0.9996, 0.5], ["O", "4c", 0.0171, 0.7586, 0.3103], ["O", "4c", 0.0183, 0.2415, 0.3126], ["O", "4c", 0.2272, 0.9964, 0.6926], ["O", "4c", 0.2317, 0.4964, 0.6967]], "relaxed_in": "r²SCAN+U (U = 1 eV on Cr and 1 eV on V)", "starting_structure": "a calculated one from the Alexandria database"}, "ground_state": {"method": "r²SCAN+U", "program": "dft", "energy_above_hull_meV_per_atom": 23, "magnetic_order": "antiferromagnetic", "kind_of_order_is_decided_in_this_method": false}, "notes_on_the_results": {"notes": ["The anisotropy is not settled, since the spins' response to spin–orbit coupling comes out unstable. An unstable response may be the method's fault, or the calculated collinear order may be no minimum.", "The remaining notes are on the crystal's structure and ground state.", "The crystal's structure is within 0.1 Å of space group R-3m.", "The crystal's relaxation began in space group R-3m with 15 atoms in the primitive cell, and didn't keep that symmetry.", "The magnetic order is undecided, since the lowest states are too close to rank with confidence."]}, "run_times": {"this_calculation": ["r²SCAN single point with force-theorem magnetic anisotropy, stopped by an error, 3 runs (30 atoms, 36 k-points, spin-polarised): 2.2 to 4.9 min each on 16 vCPUs (Intel Xeon), summing to 10 min."]}}